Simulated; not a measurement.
{"formula": "LiNH2SO3", "space_group": "Pca2_1", "property": "band gap under pressure", "method": {"name": "r²SCAN, from cells of slightly less and more volume with the shape and atoms relaxed, at 0 K", "program": "dft", "known_error": "In our tests of r²SCAN on nine mostly stiff crystals without moments, the gap's dE/d ln V was on average 1.0 eV from the measured one and its dE/dP 7 meV per GPa, though a soft crystal's error per GPa can be many times that."}, "notes": ["The remaining notes are on the crystal's structure and ground state.", "The gap in r²SCAN is typically 20 to 30% too narrow, by our tests."], "structure": {"cell": {"a": 16.31, "b": 5.026, "c": 8.28}, "sites": [["Li", "4a", 0.0932, 0.0584, 0], ["Li", "4a", 0.1559, 0.5495, 0.2062], ["N", "4a", 0.087, 0.4756, 0.7105], ["N", "4a", 0.1663, 0.9859, 0.4907], ["H", "4a", 0.0305, 0.5165, 0.7575], ["H", "4a", 0.0944, 0.5701, 0.6026], ["H", "4a", 0.159, 0.0808, 0.5984], ["H", "4a", 0.2219, 0.0247, 0.4402], ["S", "4a", 0.0909, 0.051, 0.3674], ["S", "4a", 0.1597, 0.5591, 0.8366], ["O", "4a", 0.0191, 0.9409, 0.446], ["O", "4a", 0.0821, 0.3371, 0.3359], ["O", "4a", 0.1144, 0.9116, 0.2176], ["O", "4a", 0.1372, 0.4186, 0.9865], ["O", "4a", 0.1621, 0.8471, 0.8638], ["O", "4a", 0.2347, 0.4606, 0.7636]], "relaxed_in": "r²SCAN", "starting_structure": "a measured one from the Crystallography Open Database"}, "values": {"gap_slope_with_pressure_meV_per_GPa": null, "gap_slope_with_log_volume_eV": null, "least_direct_gap_slope_with_log_volume_eV": null, "hydrostatic_bulk_modulus_GPa": null}, "ground_state": {"method": "r²SCAN", "program": "dft", "energy_above_hull_meV_per_atom": 78, "band_gap_eV": 6.3, "magnetic_order": "none"}, "notes_on_the_results": {"notes": ["Under pressure the structure rearranges, with atoms moving by up to 0.15 Å, so the numbers that follow may be far off, and don't count as results. With 2% less and more volume (steps of 0.02 in ln V), and the shape and atoms relaxed, the pressure changes by +0.35 and −0.23 GPa, which is a bulk modulus of 14.6 GPa. Each 1% of volume changes a by 0.31%, b by 0.36% and c by 0.33%. The r²SCAN gap changes by +29 meV when squeezed and by −31 meV when stretched, so dE/d ln V is −1.51 eV and dE/dP is 103.9 meV per GPa. The least direct gap changes by +76 meV when squeezed and by −72 meV when stretched, so its dE/d ln V is −3.71 eV and its dE/dP is 254.4 meV per GPa."]}, "run_times": {"this_property": ["r²SCAN relaxation in a fixed cell, 6 runs (64 atoms, 64 k-points): from 78 s (6 steps) to 5.2 min (8 steps) on 16 vCPUs, summing to 18 min.", "r²SCAN single point with band energies, 3 runs (64 atoms, 12 k-points): from 31 s to 41 s (both of those: bands at 42 k-points) on 16 vCPUs, summing to 1.7 min.", "Together these used 5.2 vCPU-hours."]}}